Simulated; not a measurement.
{"formula": "BeTe", "space_group": "F-43m", "property": "barrier to an ion's migration", "of": {"ion": "Te", "charge": -2, "mechanism": "vacancy", "path": "the easiest"}, "method": {"name": "r²SCAN in a supercell, on paths from nudged elastic bands in the learned potential PET-MAD", "program": "The DFT code, with UPET 0.3.1 and ASE 3.30 for the paths", "known_error": "For doubly charged ions in crystals without moments we have compared only four barriers with measurements, which plain r²SCAN missed by 0.1 to 0.3 eV, three of them too low."}, "notes": ["The barrier is the least energy, above the lowest form of one isolated vacancy, at which the hops that were found join into an endless path. The energy to make the vacancy, its binding to other defects, and zero-point motion are left out.", "The potential's own values and the size corrections come from structures that the learned potential PET-MAD relaxed and DFT didn't. The potential was trained on r²SCAN, and has no notion of charge.", "Each energy has its own size correction, for the strain between the defect and its periodic copies, which the potential finds in a cell of 324 atoms. By a sum over point charges, the charge's interaction with its copies makes the barrier too high by about 0.8 eV divided by the static permittivity, which wasn't calculated.", "Fixed settings of the search for hops, unless a run says otherwise: BFGS relaxes the defect's forms to 0.015 eV/Å or for 150 steps, whichever comes first. A band starts with 5 to 9 images between its ends, and has springs of 1 eV/Å² and the improved tangent. FIRE moves it to 0.3 eV/Å or for 25 steps, and then, with its top image climbing and looser limits for the others, to 0.04 eV/Å or for 80 steps. A band that passes a resting place is split there. A top image that hasn't settled is then moved on its own, by BFGS. A hop is given up if its ends relax to other places, if over 0.12 eV/Å is left on its top image, or if an atom jumps over 2.2 Å between images. In a larger cell BFGS relaxes each form and saddle to 0.01 eV/Å or for 110 steps, with a saddle kept from moving along its band. Any band still running 120 minutes into the search is stopped, and so is any relaxation at 180 minutes.", "Fixed settings of DFT's correction of a hop: it takes up to 10 quasi-Newton steps, which start from the potential's force constants and move no atom over 0.2 Å. They end once the next is predicted to change the energy by under 0.02 eV, or 0.06 after the last that is allowed, and that change is added. A saddle whose first forces reach 0.15 eV/Å (rms) is also tested by a step off it, if any step is left.", "The values leave out spin–orbit coupling.", "The remaining notes are on the crystal's structure and ground state.", "The gap in r²SCAN is typically 20 to 30% too narrow, by our tests.", "With spin–orbit coupling a gap in r²SCAN is usually too narrow, so it needn't be nearer the real one than the gap without."], "caution": "Some of these results are doubtful; see the notes after them.", "structure": {"cell": {"a": 5.658}, "sites": [["Be", "4a", 0, 0, 0], ["Te", "4c", 0.25, 0.25, 0.25]], "relaxed_in": "r²SCAN", "starting_structure": "a calculated one from the Materials Project"}, "values": {"barrier_eV": 2.27, "path_crosses_the_crystal": "in all three directions", "hops_calculated_in_DFT": [{"between": "two Te sites", "length_Å": 4.0, "direction": "along ⟨110⟩", "saddle_above_the_lowest_form_eV": 2.27}], "neighbours_of_the_moving_ion": {"at_the_limiting_saddle": "2 Be at 2.30 to 2.68 Å, 3 more Be at 2.69 to 3.38 Å and 3 Te at 3.39 to 3.91 Å", "nearest_other_atom_there": "Te at 4.09 Å", "nearest_Be_there_had_they_not_moved": "1.79 to 2.88 Å", "nearest_Be_when_it_is_on_its_lattice_site": "4 at 2.45 Å"}, "size_correction_in_the_barrier_eV": -0.07, "by_the_learned_potential_alone": {"barrier_eV": 2.11, "energies_along_the_limiting_hop_without_size_correction_eV": [0.0, 0.35, 1.21, 1.85, 2.18, 1.85, 1.22, 0.36, 0.0], "limiting_hop_bows_by_Å": 0.4}}, "ground_state": {"method": "r²SCAN", "program": "dft", "energy_above_hull_meV_per_atom": 0, "magnetic_order": "none"}, "notes_on_the_results": {"notes": ["The supercell has 54 atoms and repeats every 12.0 Å, with the crystal's lattice held. The vacancy is made by removing Te²⁻, against a uniform background charge, so no polaron goes with it.", "For the vacancy, DFT's energy is that of a structure which the potential relaxed and DFT didn't, since DFT's forces on it were already small.", "On the potential's vacancy and saddle, r²SCAN found forces of 0.07 eV/Å (rms). Relaxing the saddle in r²SCAN moved atoms by up to 0.06 Å. That took 1 step for the saddle.", "In the supercell the potential has 2.18 eV for the saddle that limits its own easiest path, and on the same structures, with no atom moved, a second potential, PET-OMat, has 2.09 eV.", "The search follows a limited number of forms and hops, and can miss a lower path. Of 2 candidate hops, 1 was followed to a saddle."]}, "run_times": {"this_property": ["The learned potential PET-MAD, relaxations and nudged elastic bands for a vacancy's hops (53 atoms, at least 1 path, minima and saddles relaxed again with 323 atoms): 68 s on 16 vCPUs (Intel Xeon).", "The learned potential PET-MAD, finite-difference Hessian to precondition DFT's steps, 2 runs (53 atoms): 30 s each on 4 vCPUs (Intel Xeon).", "r²SCAN single point, 3 runs (53 atoms, 1 k-point, charged cell): 10 to 11 s each on 4 vCPUs (AMD EPYC), summing to 32 s.", "Together these used 24 vCPU-minutes."]}}